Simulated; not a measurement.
{"formula": "CaIn2", "space_group": "P6_3/mmc", "property": "vacancy", "of": {"defect": "In vacancy", "charge": 0}, "method": {"name": "r²SCAN supercell, relaxed in a fixed cell", "program": "dft", "known_error": "In 25 pure metals the vacancy's energy was 0.3 eV from the measured one on average and up to 1.1 eV off; no alloy or metallic compound was checked, and of magnetic compounds only two oxides, whose O vacancies were 0.3 and 0.9 eV too high."}, "notes": ["It is in a supercell of 48 atoms that repeats every 9.8 Å.", "Its cell was run without spin, so no moment was looked for. The defect shifts the Fermi level of so small a cell, so the energy can lie 0.5 eV above a lone defect's.", "In the compound the chemical potential of In is at most its element's, and wherever it is lower, the vacancy costs less by as much."], "caution": "The crystal's structure or ground state is in some doubt; see the notes after the results.", "values": {"formation_energy_with_its_atom_put_in_its_element_eV": 1.72, "the_same_with_no_atom_moved_eV": 1.99, "element_as": "tetragonal In (space group I4/mmm)", "change_of_net_moment_muB": null}, "structure": {"cell": {"a": 4.899, "c": 7.804}, "sites": [["Ca", "2b", 0, 0, 0.25], ["In", "4f", "1/3", "2/3", 0.0498]], "relaxed_in": "r²SCAN", "starting_structure": "a calculated one from the Materials Project"}, "ground_state": {"method": "r²SCAN", "program": "dft", "energy_above_hull_meV_per_atom": 0, "magnetic_order": "none"}, "notes_on_the_results": {"notes": ["Relaxing moves the nearest atoms: 4 In by between 0.15 Å inwards and 0.20 Å outwards; 3 Ca by 0.26 Å inwards.", "A learned potential (PET-OMat) gave DFT its first guess, and found no other low minimum by pushing the atoms around this vacancy.", "The remaining notes are on the crystal's structure and ground state.", "Learned potentials relaxed some other structures of this formula and put them higher, and DFT didn't calculate them, so one may still be lower."]}, "run_times": {"this_property": ["The learned potential PET-OMat, relaxations of a supercell with a vacancy (47 atoms, 1 defect position): 32 s on 16 vCPUs (AMD EPYC).", "r²SCAN relaxation in a fixed cell, 2 runs (18 k-points, 4 steps): 25 s (48 atoms) and 36 s (47 atoms) on 16 vCPUs (AMD EPYC).", "r²SCAN single point, 2 runs (6 atoms): 5 s (144 k-points) and 13 s (1,152 k-points) on 4 vCPUs (AMD EPYC).", "r²SCAN single point, 2 runs (47 atoms): 27 s (18 k-points) and 68 s (144 k-points) on 16 vCPUs (AMD EPYC).", "Together these used 51 vCPU-minutes.", "Its runs, timed or not, include those on the perfect crystal, but not any shared ones behind its element's energy."]}}